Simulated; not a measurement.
{"formula": "Rb2Pt3S4", "space_group": "Fmmm", "property": "point defect", "of": {"defect": "Pt vacancy", "site": ["Pt", "8e", 0.25, 0.25, 0]}, "method": {"name": "HSE06 supercell at one k-point, with the atoms held where r²SCAN+rVV10 left them after a search in PBEsol, and corrected for its size", "program": "VASP 6.6.1, with our DFT code for the band gap and the permittivities, and pydefect 0.10.1 for the correction"}, "notes": ["Charges from +2 to −2 were calculated, in a supercell of 54 atoms whose images lie 10.9 Å apart. There, at one mean-value k-point, away from Γ, VASP relaxed 28 defect structures with PBEsol, and then, with r²SCAN+rVV10, the best at each charge that the defect held. A relaxation stops, often at its first step in the second functional, once it is predicted to gain under 4 meV more in the first or 8 meV in the second, and that gain is counted. One that runs out of steps may have up to 50 meV left. The size correction (after Kumagai and Oba) uses a static permittivity of 6.9 to 10.1 by axis. Of two sites it is on the one that is lowest at a charge of −2, by 0.51 eV in PBEsol. Its other charges were started only there, and on another site its levels may differ.", "Each charge's spin was chosen at a k-point that splits degenerate levels, and in PBEsol unless another came close there, so a higher one may be the true one.", "The remaining notes are on the crystal's structure and ground state.", "The gap in r²SCAN+rVV10 is typically 20 to 30% too narrow, by our tests."], "caution": "Some of these results are doubtful; see the notes after them.", "structure": {"cell": {"a": 6.344, "b": 10.894, "c": 12.715}, "sites": [["Rb", "8i", 0, 0, 0.3479], ["Pt", "4a", 0, 0, 0], ["Pt", "8e", 0.25, 0.25, 0], ["S", "16m", 0, 0.1671, 0.1172]], "relaxed_in": "r²SCAN+rVV10", "starting_structure": "a measured one from the Crystallography Open Database"}, "values": {"host_band_gap_eV": 2.37, "stable_charges": [2, 0, -1, -2], "transition_levels": [{"charges": "+2/0", "above_valence_band_eV": 0.21, "below_conduction_band_eV": 2.15}, {"charges": "0/-1", "above_valence_band_eV": 0.47, "below_conduction_band_eV": 1.9}, {"charges": "-1/-2", "above_valence_band_eV": 0.98, "below_conduction_band_eV": 1.39}]}, "ground_state": {"method": "r²SCAN+rVV10", "program": "our DFT code", "energy_above_hull_meV_per_atom": 16, "magnetic_order": "none"}, "notes_on_the_results": {"notes": ["VASP then ran HSE06 on six of the defect's structures and on the perfect cell, with the atoms held. Those are the states that were stable in r²SCAN or might become so, and the hybrid hasn't tested any other charge. The valence-band top is the perfect cell's highest level, moved by r²SCAN's step from its k-point to the true top, and the gap of 2.4 eV is HSE06's by our DFT code. These values leave out spin–orbit coupling, which narrows the ground state's gap by 0.02 eV.", "As the Fermi level rises through the gap, the defect's charge goes from +2 to 0, then −1, then −2. (+2/0) lies 0.21 eV above the valence-band top and 2.15 eV below the conduction-band bottom. It takes more than one electron at once (negative U), and there the charge +1 lies 0.34 eV higher. (0/−1) lies 0.47 eV above the valence-band top and 1.90 eV below the conduction-band bottom. (−1/−2) lies 0.98 eV above the valence-band top and 1.39 eV below the conduction-band bottom.", "Counting from the valence-band top, the study from r²SCAN+rVV10's energies, in the same gap, has (+1/0) at 0.11 eV; (0/−1) at 0.62 eV; (−1/−2) at 1.25 eV. Not all of that study's levels are settled.", "At a charge of −2, its 4 nearest S (at first 2.36 Å away) move about 0.25 Å outwards. At a charge of −1, with one unpaired electron and 61% of the atoms' spin on three Pt, its 4 nearest S (at first 2.36 Å away) move about 0.25 Å outwards. At a charge of 0, with two unpaired electrons and 48% of the atoms' spin on four Pt, its 4 nearest S (at first 2.36 Å away) move about 0.3 Å outwards. At a charge of +2, its 4 nearest S (at first 2.36 Å away) move about 0.45 Å inwards, and 4 atoms have between them formed 2 S–S bonds of 2.29 Å.", "At a charge of 0 or above, the vacancy's holes can bond the anions around it in many ways. So further starting structures brought those anions together, or moved one towards the empty site. The most promising new structures, if any, were also relaxed in r²SCAN+rVV10, and count where it finds them clearly lower. A still lower one isn't ruled out. This method has missed carriers that trap themselves on low-spin Co in its oxides, so it may miss one on Pt here, and a level near a band edge may in truth be deeper. That near the valence-band top, and at so high a charge, (+2/0) may not lie in the gap at all, given the error of the correction for the cell's size.", "Another form of this crystal is 1 meV per atom lower, so this one may be unstable to a distortion that this supercell can't hold."], "on_the_method": {"known_error": "This sort of defect wasn't checked systematically, but donors' levels deeper than 0.1 eV were 0.3 eV from measured ones on average, and anion vacancies' 0.5 eV."}}, "run_times": {"this_property": ["Our DFT code, r²SCAN single point, 2 runs (9 atoms): 6 s (45 k-points) and 10 s (180 k-points) on 4 vCPUs (AMD EPYC).", "Our DFT code, r²SCAN single point with band energies, 3 runs (9 atoms, 45 k-points): from 6 s (bands at 15 k-points) to 13 s (bands at 60 k-points) on 4 vCPUs (AMD EPYC), summing to 27 s.", "Our DFT code, HSE06 single point with band energies (9 atoms, 45 k-points, bands at 6 k-points): 73 s on 16 vCPUs (Intel Xeon).", "Our DFT code, r²SCAN single point with band energies (9 atoms, 5×5×5 k-mesh, bands at 4 k-points): 12 s on 4 vCPUs (Intel Xeon).", "Our DFT code, r²SCAN DFPT Γ-point phonons, permittivity and Born charges with their ground state (9 atoms, 105 k-points, further k-points of its own for the field's response): 27 s on 16 vCPUs (AMD EPYC).", "pydefect, finite-size charge corrections, 38 runs: 1 to 4 s each on 4 vCPUs, summing to 86 s.", "Its runs, timed or not, include those on the perfect crystal, and the semilocal search for the defect's structures."]}}